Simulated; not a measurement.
{"material": "BiScO₃/KTaO₃ on Ba₀.₅Pb₀.₅SnO₃(001)", "family": "junctions of perovskite oxides", "design": {"substrate": "Ba0.5Pb0.5SnO3", "face": "001", "first": "BiScO3", "second": "KTaO3"}, "junction": "BiScO₃/KTaO₃ on Ba₀.₅Pb₀.₅SnO₃(001)", "structure": "perovskite", "substrate": "Ba₀.₅Pb₀.₅SnO₃", "face": "(001)", "method": {"program": "dft", "version": "0.2.0 for most permittivities and relaxations of superlattices", "settings": "PAW at 520 eV. Each layer is relaxed in r²SCAN as a strained bulk crystal. Its band edges are those of a dielectric-dependent hybrid, which is PBE0 with its share of exact exchange set once to the inverse of the layer's electronic permittivity in r²SCAN. r²SCAN adds the shifts from a finer k-mesh and from spin–orbit coupling. The potentials at the atoms of an r²SCAN superlattice line up the two layers, whose middles are held while the interfaces relax, and the barriers are the mean of its two interfaces'."}, "check_against_measurements": {"summary": "The barrier for holes was compared with five measured junctions (Schafranek et al., 2011; Treske et al., 2015; Baniecki et al., 2017; Kim et al., 2019; Hoffmann et al., 2026), which are too few for a verdict. Two of the five are photoemission values that their authors think 0.3 and 0.4 eV too small, and two more junctions were left out since laboratories disagree. Its mean error was 0.58 eV in a value, more than the measured values' mean size of 0.34 eV, and 0.43 eV in a change between two junctions, which beats predicting no change (0.73 eV) only through one of the five. Two barriers calculated as 1.1 eV were measured as 0.16 and 0.30 eV, and one calculated as −0.54 eV as 0.15 eV. HSE06, which hadn't been chosen beforehand, did better on the same five, with 0.37 eV in a value and 0.16 eV in a change. The barrier for electrons did worse than predicting no change, with a mean error of 1.2 eV on six junctions, whose values were derived from valence offsets and gaps, or from tunnelling fits that their authors call underestimates (Kim et al., 2017 and 2019; Cho et al., 2021). Alloys and the gaps are unchecked.", "properties": {"barrier for holes": {"bar": "missed, with too few cases, an error in a change of 0.43 eV, against a bar of 0.35 and 0.73 for predicting no change, and an error in a value of 0.58 eV, against a bar of 0.17", "least_change_taken_as_resolved": "0.75 eV"}}, "failed": {"barrier for electrons": "an error in a change of 0.83 eV, against a bar of 0.13 and 0.27 for predicting no change"}}, "warnings": "An alloy is one small ordered cell, the interfaces are undoped, and the atoms don't vibrate. Whether a layer could be grown, or would relax its strain, separate or take another structure, is untested. Each bulk layer keeps a centre of inversion, so a ferroelectric is calculated unpolarised. The superlattice's free planes can polarise. In five junctions with a titanate, barring their moves in the plane changed the r²SCAN line-up by up to 0.05 eV. Relaxed in the DFT code's r²SCAN, eleven alloys' lattice constants lay from 0.1% below to 0.8% above the interpolated ones, so an alloy's strains can be out by that much. Two B cations in equal amounts are in rock-salt order, whose gap may be far from a random alloy's. The layers share an AO plane at one interface and a BO₂ plane at the other, and the barriers are the mean of the two. Those planes leave no charge even where the cations' valences differ, so any electron gas is left out.", "definitions": "The barrier for electrons is the second layer's conduction edge less the first's, and that for holes is the first's valence edge less the second's. Of the four methods, the last is the result, and the only one that the check against measurements speaks of. The substrate only sets the lattice in the plane. Strain is positive under tension, against a lattice that in an alloy is interpolated linearly between calculated ones.", "barriers_from_the_first_layer_into_the_second_eV": {"r²SCAN": {"electrons": -0.867, "holes": 0.094}, "HSE06": {"electrons": -0.795, "holes": 0.334}, "dielectric-dependent hybrid": {"electrons": -0.683, "holes": 0.43}, "that hybrid with spin–orbit coupling": {"electrons": -0.295, "holes": 0.402}}, "calculated_alignment": "staggered (type II)", "layers": [{"material": "BiScO₃", "is_an_ordered_model_of_an_alloy": false, "strains_along_the_cell_vectors_in_the_plane_percent": [1.83, 1.83], "principal_strains_in_the_plane_percent": [1.83, 1.83], "strain_along_the_growth_percent": -1.67, "mean_bonds_A": {"Sc–O": 2.139}, "mean_B_O_B_angles_degrees": {"in the plane": 144.0, "across the plane": 140.6}, "electronic_permittivity_r2scan": 6.05, "share_of_exact_exchange": 0.165, "orbitals_of_the_edges_r2scan": {"valence": {"O 2p": 0.746, "Sc 3d": 0.031, "Bi 6s": 0.184, "Bi 6p": 0.031}, "conduction": {"O 2s": 0.136, "O 2p": 0.129, "Sc 3s": 0.005, "Sc 4s": 0.017, "Sc 3d": 0.182, "Bi 6p": 0.53}}, "gap_eV": {"r²SCAN": 3.196, "HSE06": 3.823, "dielectric-dependent hybrid": 3.926, "that hybrid with spin–orbit coupling": 3.432}, "structure_before_relaxing_A": {"symbols": ["O", "O", "O", "O", "O", "O", "O", "O", "O", "O", "O", "O", "Sc", "Sc", "Sc", "Sc", "Bi", "Bi", "Bi", "Bi"], "cell": [[5.801, 0.0, 0.0], [0.0, 5.801, 0.0], [0.0, 0.0, 7.970019]], "positions": [[1.305225, 1.595275, -0.199245], [4.205725, 1.305225, 0.199245], [1.595275, 4.495775, -0.199245], [4.495775, 4.205725, 0.199245], [0.290058, 0.0, 1.992505], [2.610442, 2.9005, 1.992505], [1.305225, 1.595275, 4.184255], [4.205725, 1.305225, 3.785765], [1.595275, 4.495775, 4.184255], [4.495775, 4.205725, 3.785765], [-0.290058, 0.0, 5.977515], [3.190558, 2.9005, 5.977515], [0.0, 0.0, 0.0], [2.9005, 2.9005, 0.0], [0.0, 0.0, 3.98501], [2.9005, 2.9005, 3.98501], [2.9005, 0.0, 1.992505], [0.0, 2.9005, 1.992505], [2.9005, 0.0, 5.977515], [0.0, 2.9005, 5.977515]]}, "structure_after_relaxing_A": {"symbols": ["O", "O", "O", "O", "O", "O", "O", "O", "O", "O", "O", "O", "Sc", "Sc", "Sc", "Sc", "Bi", "Bi", "Bi", "Bi"], "cell": [[5.801, 0.0, 0.0], [0.0, 5.801, 0.0], [0.0, 0.0, 7.922595]], "positions": [[1.082037, 1.790081, 7.481413], [3.982537, 1.110419, 0.441182], [1.818463, 4.690581, 7.481413], [4.718963, 4.010919, 0.441182], [0.682586, 0.189191, 1.980649], [2.217914, 3.089691, 1.980649], [1.082037, 1.790081, 4.40248], [3.982537, 1.110419, 3.520116], [1.818463, 4.690581, 4.40248], [4.718963, 4.010919, 3.520116], [5.118414, -0.189191, 5.941947], [3.583086, 2.711309, 5.941947], [0.0, -0.0, 0.0], [2.9005, 2.9005, 0.0], [0.0, -0.0, 3.961298], [2.9005, 2.9005, 3.961298], [2.933934, -0.194766, 1.980649], [-0.033434, 2.705734, 1.980649], [2.867066, 0.194766, 5.941947], [0.033434, 3.095266, 5.941947]]}}, {"material": "KTaO₃", "is_an_ordered_model_of_an_alloy": false, "strains_along_the_cell_vectors_in_the_plane_percent": [2.8, 2.8], "principal_strains_in_the_plane_percent": [2.8, 2.8], "strain_along_the_growth_percent": -0.93, "mean_bonds_A": {"Ta–O": 2.026}, "mean_B_O_B_angles_degrees": {"in the plane": 180.0, "across the plane": 180.0}, "electronic_permittivity_r2scan": 5.0, "share_of_exact_exchange": 0.2, "orbitals_of_the_edges_r2scan": {"valence": {"O 2p": 1.0}, "conduction": {"Ta 5d": 1.0}}, "gap_eV": {"r²SCAN": 2.423, "HSE06": 3.362, "dielectric-dependent hybrid": 3.673, "that hybrid with spin–orbit coupling": 3.54}, "structure_before_relaxing_A": {"symbols": ["O", "O", "O", "O", "O", "O", "O", "O", "O", "O", "O", "O", "Ta", "Ta", "Ta", "Ta", "K", "K", "K", "K"], "cell": [[5.801, 0.0, 0.0], [0.0, 5.801, 0.0], [0.0, 0.0, 7.848871]], "positions": [[1.305225, 1.595275, -0.196232], [4.205725, 1.305225, 0.196232], [1.595275, 4.495775, -0.196232], [4.495775, 4.205725, 0.196232], [0.290035, 0.0, 1.962218], [2.610465, 2.9005, 1.962218], [1.305225, 1.595275, 4.120667], [4.205725, 1.305225, 3.728204], [1.595275, 4.495775, 4.120667], [4.495775, 4.205725, 3.728204], [-0.290035, 0.0, 5.886653], [3.190535, 2.9005, 5.886653], [0.0, 0.0, 0.0], [2.9005, 2.9005, 0.0], [0.0, 0.0, 3.924436], [2.9005, 2.9005, 3.924436], [2.9005, 0.0, 1.962218], [0.0, 2.9005, 1.962218], [2.9005, 0.0, 5.886653], [0.0, 2.9005, 5.886653]]}, "structure_after_relaxing_A": {"symbols": ["O", "O", "O", "O", "O", "O", "O", "O", "O", "O", "O", "O", "Ta", "Ta", "Ta", "Ta", "K", "K", "K", "K"], "cell": [[5.801, 0.0, 0.0], [0.0, 5.801, 0.0], [0.0, 0.0, 7.906179]], "positions": [[1.450395, 1.450106, 7.906386], [4.350895, 1.450394, -0.000207], [1.450105, 4.350606, 7.906386], [4.350605, 4.350894, -0.000207], [-0.00011, 0.000104, 1.976545], [2.90061, 2.900604, 1.976545], [1.450395, 1.450106, 3.952883], [4.350895, 1.450394, 3.953296], [1.450105, 4.350606, 3.952883], [4.350605, 4.350894, 3.953296], [5.80111, -0.000104, 5.929634], [2.90039, 2.900396, 5.929634], [0.0, -0.0, -0.0], [2.9005, 2.9005, -0.0], [0.0, -0.0, 3.953089], [2.9005, 2.9005, 3.953089], [2.900717, 0.000289, 1.976545], [-0.000217, 2.900789, 1.976545], [2.900283, -0.000289, 5.929634], [0.000217, 2.900211, 5.929634]]}}], "superlattice": {"thicknesses_A": {"BiScO₃": 21.8, "KTaO₃": 25.7}, "atoms_held": [1, 3, 6, 8, 11, 14, 17, 20, 23, 26, 29, 31, 34, 36, 39, 42, 45, 48, 51, 53, 56, 59, 63, 66, 70, 73, 76, 79, 82, 85, 89, 92, 95, 98, 102, 105, 108, 111, 115, 118], "structure_before_relaxing_A": {"symbols": ["O", "O", "O", "O", "O", "O", "O", "O", "O", "O", "O", "O", "O", "O", "O", "O", "O", "O", "O", "O", "O", "O", "O", "O", "O", "O", "O", "O", "O", "O", "O", "O", "O", "Sc", "Sc", "Sc", "Sc", "Sc", "Sc", "Sc", "Sc", "Sc", "Sc", "Sc", "Bi", "Bi", "Bi", "Bi", "Bi", "Bi", "Bi", "Bi", "Bi", "Bi", "Bi", "O", "O", "O", "O", "O", "O", "O", "O", "O", "O", "O", "O", "O", "O", "O", "O", "O", "O", "O", "O", "O", "O", "O", "O", "O", "O", "O", "O", "O", "O", "O", "O", "O", "O", "O", "O", "O", "O", "O", "Ta", "Ta", "Ta", "Ta", "Ta", "Ta", "Ta", "Ta", "Ta", "Ta", "Ta", "Ta", "Ta", "K", "K", "K", "K", "K", "K", "K", "K", "K", "K", "K", "K", "K"], "cell": [[5.801, 0.0, 0.0], [0.0, 5.801, 0.0], [0.0, 0.0, 47.482218]], "positions": [[1.082037, 1.790081, 47.041036], [1.082037, 1.790081, 7.481413], [1.082037, 1.790081, 15.404008], [3.982537, 1.110419, 8.363777], [3.982537, 1.110419, 16.286372], [1.818463, 4.690581, 47.041036], [1.818463, 4.690581, 7.481413], [1.818463, 4.690581, 15.404008], [4.718963, 4.010919, 8.363777], [4.718963, 4.010919, 16.286372], [0.682586, 0.189191, 1.980649], [0.682586, 0.189191, 9.903244], [0.682586, 0.189191, 17.825839], [2.217914, 3.089691, 1.980649], [2.217914, 3.089691, 9.903244], [2.217914, 3.089691, 17.825839], [1.082037, 1.790081, 4.40248], [1.082037, 1.790081, 12.325075], [1.082037, 1.790081, 20.24767], [3.982537, 1.110419, 3.520116], [3.982537, 1.110419, 11.442711], [3.982537, 1.110419, 19.365306], [1.818463, 4.690581, 4.40248], [1.818463, 4.690581, 12.325075], [1.818463, 4.690581, 20.24767], [4.718963, 4.010919, 3.520116], [4.718963, 4.010919, 11.442711], [4.718963, 4.010919, 19.365306], [5.118414, 5.611809, 5.941947], [5.118414, 5.611809, 13.864542], [3.583086, 2.711309, 5.941947], [3.583086, 2.711309, 13.864542], [3.583086, 2.711309, 21.787137], [0.0, -0.0, -0.0], [0.0, -0.0, 7.922595], [0.0, -0.0, 15.84519], [2.9005, 2.9005, 7.922595], [2.9005, 2.9005, 15.84519], [0.0, -0.0, 3.961298], [0.0, -0.0, 11.883893], [0.0, -0.0, 19.806488], [2.9005, 2.9005, 3.961298], [2.9005, 2.9005, 11.883893], [2.9005, 2.9005, 19.806488], [2.933934, 5.606234, 1.980649], [2.933934, 5.606234, 9.903244], [2.933934, 5.606234, 17.825839], [5.767566, 2.705734, 1.980649], [5.767566, 2.705734, 9.903244], [5.767566, 2.705734, 17.825839], [2.867066, 0.194766, 5.941947], [2.867066, 0.194766, 13.864542], [0.033434, 3.095266, 5.941947], [0.033434, 3.095266, 13.864542], [0.033434, 3.095266, 21.787137], [1.450395, 1.450106, 23.763888], [1.450395, 1.450106, 31.670067], [1.450395, 1.450106, 39.576246], [4.350895, 1.450394, 23.763474], [4.350895, 1.450394, 31.669653], [4.350895, 1.450394, 39.575832], [4.350895, 1.450394, 47.482011], [1.450105, 4.350606, 23.763888], [1.450105, 4.350606, 31.670067], [1.450105, 4.350606, 39.576246], [4.350605, 4.350894, 23.763474], [4.350605, 4.350894, 31.669653], [4.350605, 4.350894, 39.575832], [4.350605, 4.350894, 47.482011], [5.80089, 0.000104, 25.740226], [5.80089, 0.000104, 33.646405], [5.80089, 0.000104, 41.552584], [2.90061, 2.900604, 25.740226], [2.90061, 2.900604, 33.646405], [2.90061, 2.900604, 41.552584], [1.450395, 1.450106, 27.716564], [1.450395, 1.450106, 35.622743], [1.450395, 1.450106, 43.528922], [4.350895, 1.450394, 27.716977], [4.350895, 1.450394, 35.623156], [4.350895, 1.450394, 43.529335], [1.450105, 4.350606, 27.716564], [1.450105, 4.350606, 35.622743], [1.450105, 4.350606, 43.528922], [4.350605, 4.350894, 27.716977], [4.350605, 4.350894, 35.623156], [4.350605, 4.350894, 43.529335], [0.00011, 5.800896, 21.787136], [0.00011, 5.800896, 29.693315], [0.00011, 5.800896, 37.599494], [0.00011, 5.800896, 45.505673], [2.90039, 2.900396, 29.693315], [2.90039, 2.900396, 37.599494], [2.90039, 2.900396, 45.505673], [-0.0, -0.0, 23.763681], [-0.0, -0.0, 31.66986], [-0.0, -0.0, 39.576039], [2.9005, 2.9005, 23.763681], [2.9005, 2.9005, 31.66986], [2.9005, 2.9005, 39.576039], [2.9005, 2.9005, 0.0], [-0.0, -0.0, 27.71677], [-0.0, -0.0, 35.622949], [-0.0, -0.0, 43.529128], [2.9005, 2.9005, 27.71677], [2.9005, 2.9005, 35.622949], [2.9005, 2.9005, 43.529128], [2.900717, 0.000289, 25.740226], [2.900717, 0.000289, 33.646405], [2.900717, 0.000289, 41.552584], [5.800783, 2.900789, 25.740226], [5.800783, 2.900789, 33.646405], [5.800783, 2.900789, 41.552584], [2.900283, 5.800711, 21.787136], [2.900283, 5.800711, 29.693315], [2.900283, 5.800711, 37.599494], [2.900283, 5.800711, 45.505673], [0.000217, 2.900211, 29.693315], [0.000217, 2.900211, 37.599494], [0.000217, 2.900211, 45.505673]]}, "structure_after_relaxing_A": {"symbols": ["O", "O", "O", "O", "O", "O", "O", "O", "O", "O", "O", "O", "O", "O", "O", "O", "O", "O", "O", "O", "O", "O", "O", "O", "O", "O", "O", "O", "O", "O", "O", "O", "O", "Sc", "Sc", "Sc", "Sc", "Sc", "Sc", "Sc", "Sc", "Sc", "Sc", "Sc", "Bi", "Bi", "Bi", "Bi", "Bi", "Bi", "Bi", "Bi", "Bi", "Bi", "Bi", "O", "O", "O", "O", "O", "O", "O", "O", "O", "O", "O", "O", "O", "O", "O", "O", "O", "O", "O", "O", "O", "O", "O", "O", "O", "O", "O", "O", "O", "O", "O", "O", "O", "O", "O", "O", "O", "O", "O", "Ta", "Ta", "Ta", "Ta", "Ta", "Ta", "Ta", "Ta", "Ta", "Ta", "Ta", "Ta", "Ta", "K", "K", "K", "K", "K", "K", "K", "K", "K", "K", "K", "K", "K"], "cell": [[5.801, 0.0, 0.0], [0.0, 5.801, 0.0], [0.0, 0.0, 47.482218]], "positions": [[1.408897, 1.64352, 47.388779], [1.082037, 1.790081, 7.481413], [1.028538, 1.832244, 15.424708], [3.982537, 1.110419, 8.363777], [3.933633, 1.118651, 16.221038], [1.790047, 4.546725, 47.426649], [1.818463, 4.690581, 7.481413], [1.760486, 4.702764, 15.410661], [4.718963, 4.010919, 8.363777], [4.520826, 4.195322, 16.353946], [0.573464, 0.071621, 2.008003], [0.682586, 0.189191, 9.903244], [0.621243, 0.299143, 17.79169], [2.544968, 3.15662, 1.994987], [2.217914, 3.089691, 9.903244], [2.327411, 2.968009, 17.814625], [1.195235, 1.761852, 4.452341], [1.082037, 1.790081, 12.325075], [1.01263, 1.8059, 19.958664], [4.245274, 1.333538, 3.438753], [3.982537, 1.110419, 11.442711], [4.055577, 1.082496, 19.319462], [1.900877, 4.735807, 4.321647], [1.818463, 4.690581, 12.325075], [1.567527, 4.436646, 20.120596], [4.729318, 4.042388, 3.615163], [4.718963, 4.010919, 11.442711], [4.694525, 3.959925, 19.722119], [5.121859, 5.620775, 5.95443], [5.118414, 5.611809, 13.864542], [3.610275, 2.702987, 5.976962], [3.583086, 2.711309, 13.864542], [2.819111, 2.772708, 21.875892], [0.021286, -0.044537, -0.011644], [0.0, 0.0, 7.922595], [-0.030835, -0.006276, 15.823765], [2.9005, 2.9005, 7.922595], [2.92659, 2.944451, 15.84187], [-0.014082, 0.027211, 3.965807], [0.0, 0.0, 11.883893], [0.004371, -0.019443, 19.807952], [2.933337, 2.888927, 4.011993], [2.9005, 2.9005, 11.883893], [2.985758, 2.826814, 19.788272], [2.71011, 5.401941, 1.908419], [2.933934, 5.606234, 9.903244], [3.028936, 5.627103, 17.714354], [5.476352, 2.674947, 2.009524], [5.767566, 2.705734, 9.903244], [5.98745, 2.544471, 17.955249], [2.846122, 0.190378, 5.966564], [2.867066, 0.194766, 13.864542], [0.027065, 3.087633, 5.917321], [0.033434, 3.095266, 13.864542], [0.399353, 3.284855, 21.530052], [1.39343, 1.417955, 23.805268], [1.450395, 1.450106, 31.670067], [1.478458, 1.484196, 39.564231], [4.347493, 1.438065, 23.846375], [4.350895, 1.450394, 31.669653], [4.380691, 1.431028, 39.579294], [4.229511, 1.452805, 47.843694], [1.452707, 4.298396, 23.730845], [1.450105, 4.350606, 31.670067], [1.483911, 4.325782, 39.56551], [4.302989, 4.325043, 23.828478], [4.350605, 4.350894, 31.669653], [4.372407, 4.381333, 39.576764], [4.511779, 4.147535, 47.881973], [5.825021, -0.060425, 25.773649], [5.80089, 0.000104, 33.646405], [5.85542, -0.021419, 41.534371], [2.8825, 2.873924, 25.776398], [2.90061, 2.900604, 33.646405], [2.913018, 2.881136, 41.541802], [1.452583, 1.470387, 27.745576], [1.450395, 1.450106, 35.622743], [1.441062, 1.448417, 43.553893], [4.360882, 1.413452, 27.724126], [4.350895, 1.450394, 35.623156], [4.386919, 1.45429, 43.480907], [1.45743, 4.312181, 27.750319], [1.450105, 4.350606, 35.622743], [1.502999, 4.323414, 43.540879], [4.349853, 4.373413, 27.741104], [4.350605, 4.350894, 35.623156], [4.326586, 4.344038, 43.46236], [-0.114487, 5.672026, 21.888381], [0.013969, 5.79492, 29.702778], [0.00011, 5.800896, 37.599494], [-0.086168, 5.746169, 45.438512], [2.922951, 2.889414, 29.705603], [2.90039, 2.900396, 37.599494], [3.053099, 2.899677, 45.510824], [-0.017886, 0.177059, 23.806708], [0.0, 0.0, 31.66986], [-0.155535, 0.007665, 39.585054], [2.943981, 3.031809, 23.805132], [2.9005, 2.9005, 31.66986], [2.746512, 2.908255, 39.558437], [2.83208, 2.844566, -0.061264], [-0.18069, -0.006069, 27.735839], [0.0, 0.0, 35.622949], [0.000437, 0.177881, 43.541307], [2.718613, 2.895913, 27.739733], [2.9005, 2.9005, 35.622949], [2.922579, 3.067075, 43.476642], [2.827026, 0.02796, 25.782322], [2.900717, 0.000289, 33.646405], [2.854086, 0.055394, 41.534515], [5.758052, 2.949316, 25.775668], [5.800783, 2.900789, 33.646405], [5.771719, 2.955153, 41.534386], [2.942511, 5.87659, 21.840248], [2.848026, 5.797878, 29.720019], [2.900283, 5.800711, 37.599494], [2.915969, 5.868057, 45.430321], [-0.054074, 2.896405, 29.719024], [0.000217, 2.900211, 37.599494], [0.000765, 2.979896, 45.46634]]}}, "run_times": ["r²SCAN relaxation of a strained layer in the DFT code, 4 runs (20 atoms): 34 to 59 s each on 16 vCPUs (AMD EPYC, Intel Xeon).", "r²SCAN bands and permittivity of a strained layer in the DFT code, 2 runs (20 atoms): 44 to 89 s each on 16 vCPUs (AMD EPYC).", "r²SCAN, HSE06, dielectric-dependent hybrid and spin–orbit levels of a strained layer in the DFT code, 2 runs (20 atoms): 92 to 188 s each on 16 vCPUs (AMD EPYC).", "r²SCAN relaxation of the superlattice (120 atoms): 355 s on 16 vCPUs (AMD EPYC)."]}